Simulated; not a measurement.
{"formula": "Ni7PtSi8", "space_group": "P-1", "property": "electric field gradients and quadrupole couplings", "method": {"name": "r²SCAN", "program": "our DFT code", "known_error": "These runs use's own PAW data, which differ from the ground state's."}, "notes": ["The gradients are for atoms at rest. Vzz is the tensor's principal value of largest size. A coupling is the size of eQVzz/h, for the isotope's tabulated quadrupole moment Q (Stone, IAEA, INDC(NDS)-0833, 2021). A site's number counts its element's sites in the structure's order.", "Spin–orbit coupling is left out, which can move the gradients at and beside Pt. In our tests it moved some heavy elements' by next to nothing, and Bi's in Bi₂Se₃ by over half.", "We haven't compared a gradient at Pt with measurement, so the known error doesn't cover it."], "caution": "Some of these results are doubtful; see the notes after them.", "values": {"sites": {"Ni1": {"Vzz_1e21_V_per_m2": -1.38, "asymmetry": 0.46, "isotope": "61Ni", "quadrupole_coupling_size_MHz": 5.42, "highest_NQR_line_MHz": 2.8}, "Ni2": {"Vzz_1e21_V_per_m2": -1.49, "asymmetry": 0.38, "isotope": "61Ni", "quadrupole_coupling_size_MHz": 5.84, "highest_NQR_line_MHz": 2.99}, "Ni3": {"Vzz_1e21_V_per_m2": -1.71, "asymmetry": 0.45, "isotope": "61Ni", "quadrupole_coupling_size_MHz": 6.7, "highest_NQR_line_MHz": 3.46}, "Ni4": {"Vzz_1e21_V_per_m2": -1.84, "asymmetry": 0.23, "isotope": "61Ni", "quadrupole_coupling_size_MHz": 7.19, "highest_NQR_line_MHz": 3.63}, "Ni5": {"Vzz_1e21_V_per_m2": -0.85, "asymmetry": 0.65, "isotope": "61Ni", "quadrupole_coupling_size_MHz": 3.32, "highest_NQR_line_MHz": 1.77}, "Ni6": {"Vzz_1e21_V_per_m2": -1.58, "asymmetry": 0.56, "isotope": "61Ni", "quadrupole_coupling_size_MHz": 6.18, "highest_NQR_line_MHz": 3.25}, "Ni7": {"Vzz_1e21_V_per_m2": -1.38, "asymmetry": 0.21, "isotope": "61Ni", "quadrupole_coupling_size_MHz": 5.41, "highest_NQR_line_MHz": 2.72}, "Pt": {"Vzz_1e21_V_per_m2": 8.78, "asymmetry": 0.22, "Vzz_axis": "at 87° to its shortest bond (to Si)"}, "Si1": {"Vzz_1e21_V_per_m2": -2.23, "asymmetry": 0.57}, "Si2": {"Vzz_1e21_V_per_m2": -1.69, "asymmetry": 0.44}, "Si3": {"Vzz_1e21_V_per_m2": -2.08, "asymmetry": 0.36}, "Si4": {"Vzz_1e21_V_per_m2": 2.92, "asymmetry": 0.64}, "Si5": {"Vzz_1e21_V_per_m2": -2.26, "asymmetry": 0.77}, "Si6": {"Vzz_1e21_V_per_m2": -2.44, "asymmetry": 0.98}, "Si7": {"Vzz_1e21_V_per_m2": 3.21, "asymmetry": 0.54}, "Si8": {"Vzz_1e21_V_per_m2": -1.95, "asymmetry": 0.74}}}, "structure": {"cell": {"a": 7.656, "b": 7.673, "c": 8.5, "alpha": 114.29, "beta": 114.22, "gamma": 95.03}, "sites": [["Ni", "2i", 0.0292, 0.3394, 0.3762], ["Ni", "2i", 0.1637, 0.9691, 0.6253], ["Ni", "2i", 0.2244, 0.914, 0.1265], ["Ni", "2i", 0.279, 0.5909, 0.8706], ["Ni", "2i", 0.3424, 0.53, 0.3794], ["Ni", "2i", 0.4132, 0.2199, 0.1277], ["Ni", "2i", 0.4682, 0.1573, 0.6195], ["Pt", "2i", 0.0911, 0.2807, 0.8744], ["Si", "2i", 0.066, 0.6376, 0.386], ["Si", "2i", 0.1123, 0.1903, 0.1305], ["Si", "2i", 0.1407, 0.067, 0.3815], ["Si", "2i", 0.2114, 0.6211, 0.1369], ["Si", "2i", 0.3071, 0.8889, 0.8759], ["Si", "2i", 0.3626, 0.4452, 0.6254], ["Si", "2i", 0.4018, 0.3054, 0.8744], ["Si", "2i", 0.4431, 0.8617, 0.6256]], "relaxed_in": "r²SCAN", "starting_structure": "an ordered model of a disordered alloy, made by putting other elements into a structure from the Materials Project or the Crystallography Open Database and relaxing it with the learned potential PET-OMat"}, "ground_state": {"method": "r²SCAN", "program": "our DFT code", "energy_above_hull_meV_per_atom": 6, "magnetic_order": "none"}, "notes_on_the_results": {"notes": ["By Löwdin's projections in our DFT code, Pt's d orbitals hold 8.92 electrons, and dxy + dx²−y² − (dxz + dyz)/2 − dz² is −0.03, with z along the axis of Vzz. These counts move charge from anions to cations, so they compare only between sites with like neighbours, and to about 0.03 electron. A positive imbalance makes Vzz more positive, but uneven p orbitals, which aren't counted, often outweigh it.", "The gradient at Pt is what is left of large parts that cancel.", "The gradient at Ni1, Ni2, Ni3, Ni4, Ni5, Ni6 and Ni7 is less sure than the known error says. In our repeats of gradients over 0.3 × 10²¹ V/m² that passed our other checks, our DFT code's and VASP's sizes differed by over a quarter at 17 of 48 sites of Ni, against 4% of the sites of most other elements.", "At Ni1, Ni2, Ni3, Ni4, Ni5, Ni6, Ni7, Si1, Si2, Si3, Si4, Si5, Si6, Si7 and Si8, a coarser mesh of k-points may change the gradient by up to a quarter, or by 0.04 × 10²¹ V/m² where it is small.", "Where the asymmetry is near 1, Vzz's sign and axis say little."]}, "run_times": {"this_property": ["Our DFT code, r²SCAN single point with electric field gradients (32 atoms, 294 k-points): 2.4 min on 16 vCPUs (Intel Xeon).", "Our DFT code, r²SCAN single point with electric field gradients on a coarser k-mesh as a check (32 atoms, 160 k-points): 37 s on 16 vCPUs (Intel Xeon).", "Our DFT code, r²SCAN single point (32 atoms, 294 k-points): 2.4 min on 16 vCPUs (AMD EPYC).", "Together these used 86 vCPU-minutes."]}}